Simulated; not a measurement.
{"formula": "BaCO3", "space_group": "Pmmn", "property": "lattice thermal conductivity", "of": {"temperature_K": 300}, "method": {"name": "the phonons' Boltzmann equation with three-phonon, four-phonon and isotope scattering, and wave-like tunnelling between branches, on forces from r²SCAN", "program": "The DFT code, phono3py 4.13 and FourPhonon 1.3, with our own scripts for the force constants", "known_error": "In our test of r²SCAN near 300 K on 7 crystals with such strongly damped phonons, it was typically a factor of 1.4 from the measured value, and mostly too low."}, "notes": ["The crystal is taken as perfectly ordered, and any mixing of its elements on one kind of site, as in a solid solution, would usually lower the conductivity, and greatly if their masses differ widely.", "The conductivity is a mean over directions, for the perfect lattice as it is at 0 K, whether or not that survives to this temperature.", "The force constants were fitted to the forces in 128 randomly displaced supercells, with Born charges found by perturbation theory with r²SCAN.", "The strongest bonds set the cubic forces' share, which says little of a loosely held atom.", "The carriers' medians are weighted by the heat that each mode carries, and that of the free path needn't be the product of the other two. These medians follow whichever modes still carry the heat, so more scattering can raise them.", "Branches are counted from the lowest at each wavevector.", "The phonons' mesh has 891 wavevectors, and a listed mode's share of the heat is that of all its equivalent wavevectors together. The modes nearest Γ also stand for the longer waves that the mesh misses, so their shares, and those of the lowest frequencies, depend on the mesh. The four-phonon rates are sampled at random, so the lifetime and share of a mode that is scattered mostly that way can be far off.", "Tunnelling between branches is in the conductivity, and is left out of the shares of the heat and of the medians.", "An element's sites are numbered in the order in which the structure lists them.", "Wavevectors q are in the reciprocal axes of the conventional cell.", "The remaining notes are on the crystal's structure and ground state.", "The gap in r²SCAN is typically 20 to 30% too narrow, by our tests."], "caution": "Some of these results are doubtful; see the notes after them.", "structure": {"origin_choice": 2, "cell": {"a": 5.188, "b": 5.539, "c": 4.627}, "sites": [["Ba", "2a", 0.25, 0.25, 0.1226], ["C", "2b", 0.25, 0.75, 0.4952], ["O", "2b", 0.25, 0.75, 0.216], ["O", "4e", 0.25, 0.5486, 0.6342]], "relaxed_in": "r²SCAN", "starting_structure": "a calculated one from the Materials Cloud three-dimensional crystals database, as copied in the data set Massive Atomic Diversity"}, "values": {"conductivity_W_per_m_K": 1.4, "conductivity_by_axis_W_per_m_K": {"a": 1.1, "b": 1.6, "c": 1.6}, "isotopically_pure_conductivity_W_per_m_K": 1.4, "conductivity_in_100_nm_grains_W_per_m_K": 1.3, "conductivity_by_axis_within_one_100_nm_grain_W_per_m_K": {"a": 1.1, "b": 1.4, "c": 1.4}, "frequency_below_which_heat_is_carried_in_100_nm_grains_cm-1": {"50%": 65, "90%": 202}, "percent_of_heat_by_the_lowest_three_branches_in_100_nm_grains": 59, "lattice_thermal_diffusivity_mm2_per_s": 0.69, "isochoric_heat_capacity_MJ_per_m3_K": 2.06, "heat_carriers": {"median_free_path_nm": 4.5, "median_speed_km_per_s": 2.3, "median_lifetime_ps": 2.1, "percent_of_heat_capacity_that_carries_half_the_heat": 1.8}, "frequency_below_which_heat_is_carried_cm-1": {"50%": 56, "90%": 197}, "percent_of_heat_by_frequency_cm-1": {"0 to 25": 9, "25 to 50": 32, "50 to 75": 20, "75 to 100": 9, "100 to 125": 8, "125 to 150": 6, "150 to 175": 3, "175 to 200": 4, "200 to 225": 3, "225 to 250": 3, "over 250": 3}, "percent_of_heat_by_branch": {"1": 13, "2": 25, "3": 25, "4": 3, "5": 3, "6": 2, "7 to 30": 27}, "modes_that_carry_the_most_heat": [{"branch": 3, "at": "q = (0, 0, 1/11)", "equivalent_wavevectors": 2, "frequency_cm-1": 38, "speed_km_per_s": 5.6, "lifetime_ps": 12, "percent_of_heat": 4.2}, {"branch": 2, "at": "q = (0, 1/9, 1/11)", "equivalent_wavevectors": 4, "frequency_cm-1": 31, "speed_km_per_s": 3.0, "lifetime_ps": 19, "percent_of_heat": 3.3}, {"branch": 3, "at": "q = (0, 1/9, 0)", "equivalent_wavevectors": 2, "frequency_cm-1": 37, "speed_km_per_s": 5.4, "lifetime_ps": 10.0, "percent_of_heat": 3.2}, {"branch": 3, "at": "q = (0, 1/9, 1/11)", "equivalent_wavevectors": 4, "frequency_cm-1": 51, "speed_km_per_s": 5.1, "lifetime_ps": 6.0, "percent_of_heat": 2.9}, {"branch": 2, "at": "q = (1/9, 1/9, 1/11)", "equivalent_wavevectors": 8, "frequency_cm-1": 34, "speed_km_per_s": 2.9, "lifetime_ps": 8.8, "percent_of_heat": 2.5}, {"branch": 3, "at": "q = (1/9, 1/9, 1/11)", "equivalent_wavevectors": 8, "frequency_cm-1": 53, "speed_km_per_s": 4.5, "lifetime_ps": 3.1, "percent_of_heat": 2.2}, {"branch": 2, "at": "q = (0, 0, 1/11)", "equivalent_wavevectors": 2, "frequency_cm-1": 20, "speed_km_per_s": 3.0, "lifetime_ps": 20, "percent_of_heat": 1.9}, {"branch": 3, "at": "q = (1/9, 1/9, 0)", "equivalent_wavevectors": 4, "frequency_cm-1": 44, "speed_km_per_s": 4.7, "lifetime_ps": 4.2, "percent_of_heat": 1.8}], "heat_capacity_weighted_anharmonic_linewidth_percent_of_frequency": 7.8, "that_linewidth_without_four_phonon_scattering_percent": 3.7, "cubic_forces_at_classical_thermal_displacements_percent_of_harmonic": 13, "four_phonon_percent_of_heat_carrying_phonons_scattering": 27, "tunnelling_percent_of_conductivity": 17}, "measured": ["Measured on BaCO3 (Pnma): thermal conductivity 2.3 W/(m K) (polycrystal, 99% dense, 308 K, steady state)."], "ground_state": {"method": "r²SCAN", "program": "dft", "energy_above_hull_meV_per_atom": 47, "magnetic_order": "none"}, "notes_on_the_results": {"notes": ["The conductivity would be 45% higher without four-phonon scattering, and 3% lower in the relaxation-time approximation.", "Our own correction for the longest sound waves, which phono3py's mesh samples poorly, gives 10% of the conductivity.", "The grains' walls are taken to scatter every phonon. The conductivity in grains includes 0.25 W/(m K) of tunnelling, which was calculated again with the walls' scattering added to the modes' widths. The values by axis within one grain include tunnelling.", "Tunnelling isn't calculated again for the mean values without four-phonon scattering and with one isotope of each element, but is held at 0.24 W/(m K).", "By the fitted force constants, the lowest optical mode at Γ is 83 cm⁻¹, moving the atoms mostly along c, with 97% of its kinetic energy on Ba; and the lowest mode of the waves that double the cell, at q = (1/2, 0, 0), is 48 cm⁻¹, moving the atoms mostly along c, with 75% of its kinetic energy on Ba and 22% on O (11% on O1 and 11% on O2). A mode can be low because its atoms are heavy, so these shares needn't show which atom is held most loosely.", "At 300 K its phonons are strongly damped. Heat then also shifts their frequencies, which is left out, and can change the value by a third or more.", "The widths and the four-phonon share may be too high, and the conductivity too low, since the crystal has stiff bonds, with phonons up to 1532 cm⁻¹, and where such bonds swing, as in a molecular ion, this method can overstate four-phonon scattering.", "A separate calculation of its harmonic spectrum, by frozen waves, found no imaginary mode at its own wavevectors.", "The remaining notes are on the crystal's structure and ground state.", "The crystal lies 47 meV per atom above another structure of this formula, a measured one (COD 9013804) in space group Pnma."]}, "run_times": {"this_property": ["Drawing of randomly displaced supercells: 2 s on 4 vCPUs (AMD EPYC).", "r²SCAN single point, 122 runs: from 9 s (30 atoms, 2×2×2 k-mesh) to 26 s (50 atoms, 2×2×2 k-mesh) on 4 vCPUs, summing to 34 min.", "r²SCAN single point, 10 runs (50 atoms): from 7 s (9 k-points) to 12 s (12 k-points) on 16 vCPUs (AMD EPYC), summing to 96 s.", "r²SCAN DFPT permittivity and Born charges with their ground state (10 atoms, 72 k-points, further k-points of its own for the field's response): 5 s on 16 vCPUs (AMD EPYC).", "phono3py and FourPhonon, phonon Boltzmann transport with three-phonon scattering and randomly sampled four-phonon processes, after a fit of force constants to given forces (10 atoms, 891 three-phonon q-points): 2.8 min on 16 vCPUs (AMD EPYC).", "Together these used 3.4 vCPU-hours."]}}